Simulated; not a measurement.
{"step": "Rh(acac)(CO)2* → Rh(acac)(CO)* + CO*", "covered_by": "CO*, 12 in the cell, or 7.6 a nm²", "abbreviations": {"acac": "acetylacetonate, C5H7O2"}, "face": "Rh(111)", "about": "Part of a network of reactions for the thermal atomic layer deposition of Rh on itself. The slab was cut from the crystal at rev-vdW-DF2's lattice (a = 3.811 Å), and is 6.6 Å thick, with its lowest 50% of atoms held. In rev-vdW-DF2's tests of this slab with Cl, CO and an adatom, a finer k-mesh than the energies' moved an energy of adsorption by up to 0.01 eV (0.6%), a wider cell (where the site was the same) by 0.04 eV (2.1%), and more held layers by 0.06 eV (3.0%), where the percentages are of those energies' mean size. The clean slab has no moment in rev-vdW-DF2, but r²SCAN+rVV10 has a magnetic state that is 3 meV an atom lower, which isn't used.", "method": "Plane-wave PAW DFT in our DFT code. rev-vdW-DF2 made the structures and vibrations, from starts that learned potentials proposed, and r²SCAN+rVV10, optB88-vdW and RPBE are single points on those structures. optB88-vdW is close kin to rev-vdW-DF2, so their agreement shows little. RPBE has no dispersion, so it binds large fragments too weakly, to the slab and to each other. A star marks what is adsorbed. Energies are electronic, with no zero-point energy unless they say so. PET-MAD ran with D3 dispersion. The slab is Rh100, with its lowest 50 atoms held, in a cell of 1.57 nm² by 25 Å, with a dipole correction. Its k-mesh is 2×2 shifted for structures and 3×3 for energies, which are extrapolated from a Gaussian smearing of 0.2 eV. Each energy had a search for lower electronic states. rev-vdW-DF2's also tested for a magnet, and the other methods have spin only where it found one. In a bond or a structure the slab's atoms are marked (s) and the layer's (l), and z is from the slab's highest atom under the layer alone. Atoms count as bonded within 1.22 times the sum of their covalent radii plus 0.1 Å, and hollows of different stacking aren't told apart. Wavenumbers are with the slab held still, so by the reduced mass the stretch of a bond to one of its atoms is too low, by up to about half where that atom is much the lighter. The layer is held still too, so the stretch of a heavy atom's bond to one of its light atoms can be several times too low. The layer's copies are spectators, and whatever the equation names is added to them. Every structure has that same count, which stay whole on the slab but are arranged anew, and its energy is taken against the layer alone, as its own search arranged it, which needn't be the lowest way. What is added can squeeze the spectators into the rest of a small cell, which can cost more than on a wide face at this coverage. Only a metal atom that is added, bare or in a complex, may bond to spectators, and not if one of its ligands is their like. Any other bond to one counts as another species, and so as another step. Whether such a layer would form, or last at a process's temperature, isn't tested here. Each reactant and product is at its lowest found, in a cell of its own with the whole layer. But Rh(acac)(CO)2* was sought by landing the free molecule, so a lower form may lie behind a barrier. A path may pass through such a form, and the values still count from the given one.", "the_layer_alone_in_rev-vdW-DF2": {"copies_by_their_bonds": {"C to 3 Rh": 9, "C to 1 Rh": 3}}, "search": "The learned potential PET-MAD began 18 scans and 40 guesses with the bonds half made, tried tops in 80 further arrangements of the spectators, and refined the lowest. DFT tried 3 of its lowest paths, and a lower one may exist. Moves between sites, of the spectators too, are taken to be faster than the step.", "known_errors": ["Against 15 barriers of small molecules on Ru, Rh, Ir and NiAl, derived from measurements (three are those of functionals that match molecular beams, one of them RPBE), the mean absolute error was 0.41 eV (46% of the mean size) in rev-vdW-DF2, 0.50 (55%) in r²SCAN+rVV10, 0.35 (39%) in optB88-vdW and 0.16 (18%) in RPBE. On average rev-vdW-DF2 put the 7 from the gas 0.56 eV (77%) too low, the 5 splittings on the surface 0.29 eV (31%) too low and the 3 recombinations 0.28 eV (22%) too high. In rev-vdW-DF2, 29 differences between them of over 0.2 eV (0.87 on average) were 58% off, and 86% had the right sign. So rev-vdW-DF2 missed our pass mark (0.2 eV and 25%, with differences under 50% off and 85% right in sign). RPBE met it. Trends between faces are barely tested. No measured case had a halogen, a precursor or a large ligand, or was on Mo or a silicide.", "In all 26 whole reactions that were checked against tabulated enthalpies (of metal halides, carbonyls and RuO₄), all four methods put the way from the gaseous precursor to the film too far uphill, by a mean 1.6 to 1.9 eV a molecule (47% to 57% of the mean size). Their spread doesn't show this error, and how it's shared among the steps is unknown.", "That check is of clean faces. Among spectators only two values were checked, water's binding among O on Ru and CO's barrier to burning among O on Rh (with 0.44 of a layer, against the measured 0.5), and the mean absolute error was 0.18 eV (20% of the mean size) in rev-vdW-DF2, 0.33 (37%) in r²SCAN+rVV10, 0.18 (21%) in optB88-vdW and 0.27 (30%) in RPBE. These are too few for a pass.", "A lower arrangement may exist. A fragment that is no step's reactant has seldom had such a start.", "Of 161 random states and tops on covered faces, a search twice as long from another seed found one lower by over 0.1 eV for 29 (18%), by 1.12 eV at most, and only a higher one for 25. It found one for 1 of the 2 that had none.", "In 14 random cases with no spin in the narrower cells, VASP's r²SCAN+rVV10 gave the saddles' heights over their two ends within 0.008 eV of this program's on average (1.0% of their mean size), and 0.04 eV at worst."], "outcome": "The top is a saddle that was converged on DFT's forces, with a negative curvature along its mode. DFT relaxations from its two sides gave the structures before and after it. Those could stop at 0.05 eV/Å, so either may be a shelf and no true minimum.", "top_above_the_reactants_eV": {"covered": {"rev-vdW-DF2": 0.3, "r²SCAN+rVV10": 0.3, "optB88-vdW": 0.32, "RPBE": 0.51, "range": "0.21 eV, 59% of their mean size (0.02 eV without RPBE)"}, "clean": {"rev-vdW-DF2": 0.24, "r²SCAN+rVV10": 0.23, "optB88-vdW": 0.25, "RPBE": 0.24}}, "top_above_the_free_molecule_eV": {"covered": {"rev-vdW-DF2": -2.08, "r²SCAN+rVV10": -2.67, "optB88-vdW": -2.23, "RPBE": 0.7, "range": "3.37 eV, 176% of their mean size (0.59 eV without RPBE)", "signs": "differ, but only by RPBE's"}, "clean": {"rev-vdW-DF2": -3.03, "r²SCAN+rVV10": -3.71, "optB88-vdW": -3.02, "RPBE": -0.44}}, "rise_of_the_top_from_the_clean_face_eV": {"rev-vdW-DF2": 0.95, "r²SCAN+rVV10": 1.05, "optB88-vdW": 0.8, "RPBE": 1.14, "range": "0.34 eV, 35% of their mean size (0.25 eV without RPBE)", "signs": "agree"}, "entrance": "PET-MAD pressed the molecule through the layer onto the slab and lifted it off in several ways, and DFT relaxed only the highest point of the lowest one or two, with the height of its centre held and springs that keep its bonds from stretching far, which can raise it. A point whose layer then moved by over 0.8 Å is passed over, so the easiest way in may be lower. It lay 3.5 Å from the slab, and at -0.12 eV against the free molecule in rev-vdW-DF2. So no clear barrier over the gas was seen, but the potential may hide one further in. The layer moved by up to 0.8 Å in that relaxation, so a point further in may lie higher.", "rates": {"about": "By transition-state theory, at kT/h over the highest in free energy of the top and the two sides, with no tunnelling, diffusion or count of equivalent paths. Where two fragments meet, a constant is per site, and is to be multiplied by both coverages. The adsorbate's atoms vibrate harmonically on a rigid slab, with imaginary modes and those under 50 cm⁻¹ raised to that, which understates the entropy of what is loosely bound. They leave out the layer's own vibrations and the entropy of its arrangements. The products apart have no energy here, so no rise to them is counted.", "°C": [200, 300, 400], "forward": {"rev-vdW-DF2_zero_point_change_to_the_top_eV": -0.03, "rev-vdW-DF2_prefactor_over_the_top_at_300_°C_per_s": "1.8e+13", "log10_rate_constant_per_s": {"rev-vdW-DF2": [10.4, 10.9, 11.3], "r²SCAN+rVV10": [10.4, 10.9, 11.3], "optB88-vdW": [10.1, 10.7, 11.1], "RPBE": [8.1, 9.0, 9.7], "range": [2.3, 1.9, 1.6], "range_without_RPBE": [0.3, 0.2, 0.2]}}, "from_the_gas": {"about": "Of an ideal gas that is trapped at every collision, and then either leaves or takes this step, on 15 sites a nm². It assumes a free way to where the path begins, which may be a ready hole in the layer, so the real chance may be orders of magnitude lower.", "collisions_per_site_and_s_at_10_Pa": [5000.0, 4600.0, 4200.0], "log10_chance_per_collision_if_the_way_in_is_free": {"rev-vdW-DF2": [0.0, 0.0, 0.0], "r²SCAN+rVV10": [0.0, 0.0, 0.0], "optB88-vdW": [0.0, 0.0, 0.0], "RPBE": [-13.9, -12.4, -11.4], "range": [13.9, 12.4, 11.4], "range_without_RPBE": [0.0, 0.0, 0.0]}}}, "in_rev-vdW-DF2": {"apart": {"Rh(acac)(CO)2*": "Rh to 3 Rh; C to 1 Rh (×2)"}, "along_the_path": {"before": {"eV_against_the_top_on_the_structures_mesh": -0.2, "parting_Rh1–C16_Å": 2.08, "bonded": "Rh to 3 Rh; C to 1 Rh (×2)"}, "top": {"eV_against_the_top_on_the_structures_mesh": 0.0, "parting_Rh1–C16_Å": 2.88, "bonded": "Rh to 3 Rh; C to 1 Rh (×2)"}, "after": {"eV_against_the_top_on_the_structures_mesh": -0.17, "parting_Rh1–C16_Å": 3.33, "bonded": "Rh to 3 Rh; C to 2 Rh; C to 1 Rh"}}, "at_the_top": {"bonds_to_the_slab_Å": {"Rh1–Rh(s)": [2.52, 2.67, 2.83], "C16–Rh(s)": [1.87], "C18–Rh(s)": [2.0]}, "own_bonds_Å": {"C2–C6": 1.5, "Rh1–O7": 1.99, "C6–O7": 1.3, "C6–C8": 1.4, "C8–C10": 1.4, "C10–C11": 1.5, "Rh1–O15": 2.0, "C10–O15": 1.29, "C16–O17": 1.16, "Rh1–C18": 1.98, "C18–O19": 1.17}, "bader_charge_e": 0.08, "bader_charges_e": {"Rh1": 0.67, "C2": 0.03, "C6": 0.71, "O7": -1.04, "C8": -0.01, "C10": 0.72, "C11": 0.02, "O15": -1.01, "C16": 0.91, "O17": -1.06, "C18": 0.85, "O19": -1.06}, "work_function_eV": {"the_layer_alone": 6.87, "with_it": 5.84}, "wavenumbers_cm-1": "111i 28i 41 58 62 70 80 90 121 127 135 142 164 192 213 231 262 271 292 351 408 415 424 434 455 468 533 608 649 673 787 935 941 998 1010 1014 1018 1177 1257 1334 1344 1346 1406 1411 1415 1432 1499 1514 1833 1949 2963 2965 3024 3029 3066 3067 3127", "to_the_nearest_spectators_Å": ["H12–O(l) 2.40", "H5–O(l) 2.52", "H3–O(l) 2.63"], "structure_Å": "Rh1 0.00 0.00 2.05; C2 1.93 3.13 4.25; H3 2.10 3.77 3.37; H4 1.62 3.77 5.09; H5 2.89 2.65 4.47; C6 0.90 2.10 3.93; O7 1.21 1.31 2.95; C8 -0.28 2.02 4.68; H9 -0.38 2.71 5.52; C10 -1.33 1.13 4.44; C11 -2.50 1.06 5.37; H12 -3.43 1.26 4.82; H13 -2.41 1.77 6.20; H14 -2.58 0.03 5.77; O15 -1.41 0.33 3.43; C16 2.50 -1.39 1.71; O17 2.93 -1.47 2.78; C18 -0.87 -1.77 1.90; O19 -1.18 -2.59 2.69; Rh(s) -1.07 -1.29 -0.03; Rh(s) 0.27 1.11 -0.20; Rh(s) 1.62 -1.22 0.07; O(l) -3.70 1.82 2.50; O(l) 4.22 1.76 2.53; O(l) 4.30 5.00 2.61"}}, "notes": ["In RPBE the reactant lies above the free molecule at this structure, so barriers and rates from that state mean little there."], "run_times": ["a search for a fragment's layers with the learned potential PET-MAD (162 atoms): 3,281 s on 16 vCPUs (AMD EPYC).", "anneals by molecular dynamics, and relaxations with a learned potential, and not DFT (124 atoms): 139 s on one shared H100.", "relaxations with a learned potential, and not DFT (124 atoms): 2 s on one shared H100.", "rev-vdW-DF2 relaxation of a slab in our DFT code, 4 runs (124 atoms): 182 to 451 s each on 16 vCPUs (AMD EPYC, Intel Xeon).", "rev-vdW-DF2 single point on a slab in our DFT code, with a search for lower electronic states, 3 runs (124 to 143 atoms): 210 to 1,763 s each on 16 vCPUs (AMD EPYC, Intel Xeon).", "a search for a fragment's poses with the learned potential PET-MAD (119 atoms): 940 s on 16 vCPUs (AMD EPYC).", "a search for a step's saddles with the learned potential PET-MAD, 2 runs (119 to 143 atoms): 701 to 1,692 s each on 16 vCPUs (AMD EPYC, Intel Xeon).", "a search for a fragment's poses among spectators with the learned potential PET-MAD (143 atoms): 1,768 s on 16 vCPUs (AMD EPYC).", "rev-vdW-DF2 search for a saddle and its ends in our DFT code, with the learned potential PET-MAD choosing the steps (143 atoms): 5,411 s on 16 vCPUs (Intel Xeon).", "r²SCAN+rVV10 single point on a slab in our DFT code, with a search for lower electronic states, 2 runs (124 to 143 atoms): 494 to 574 s each on 16 vCPUs (AMD EPYC).", "optB88-vdW single point on a slab in our DFT code, with a search for lower electronic states, 2 runs (124 to 143 atoms): 226 to 471 s each on 16 vCPUs (AMD EPYC, Intel Xeon).", "RPBE single point on a slab in our DFT code, with a search for lower electronic states, 2 runs (124 to 143 atoms): 93 to 154 s each on 16 vCPUs (AMD EPYC).", "rev-vdW-DF2 force constants of an adsorbate by finite differences in our DFT code, 4 runs (143 atoms): 890 to 4,682 s each on 16 vCPUs (AMD EPYC, Intel Xeon)."]}